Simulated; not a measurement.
{"material": "MgAg on InP(001)", "family": "metallic compounds on III–V and II–VI semiconductors", "design": {"semiconductor": "InP", "face": "(001)", "contact": "MgAg"}, "name": "MgAg on InP(001)", "semiconductor": "InP", "semiconductor_face": "(001)", "contact": "MgAg", "contact_structure": "relaxed from COD 1509456", "contact_space_group": "Pm-3m", "spin": "none, so any magnetic order is left out", "terminating_element": null, "segregated_element": null, "method": "Periodic cells of alternating semiconductor and contact, each with two interfaces and its own orientation of the contact, which takes the strain. The learned potential PET-MAD chose each cell's endings and arrangement. Our DFT code then relaxed all but the semiconductor's middle in r²SCAN (PAW, 480 eV). A barrier joins r²SCAN's Fermi level to the bulk's HSE06 band edges through the electrostatic potential in that middle, with spin–orbit coupling in the valence edge. It and the interface energy are means of the cell's two interfaces. The interface energy is against the bulk semiconductor and the strained contact, whose strain energy is the learned potential's, at the chemical potentials given, which are in the middle of any range that is left free, and against the pure element for any added atoms. That with no reservoir has each cell at the potentials that favour it least, of those that the two crystals allow. A relaxation has settled once its forces are under 0.12 eV/Å and the next step promises under 0.03 eV, or once they are under 0.35 eV/Å and two steps have gained under 0.03 eV.", "check_against_measurements": {"summary": "This method failed its comparison with measurements on such contacts. Against 47 published barriers of cleanly laid contacts on III–V crystals, nearly all pure metals and two on an antimony-covered face, it was 0.30 eV off (root mean square), and 0.19 eV too low on average. The difference between two contacts on one crystal was 0.22 eV off, which is worse than the 0.17 eV of predicting none, though the difference between two semiconductors under one metal did beat that. These compounds, the ordered alloys and interface energies are unchecked. So these values are this method's, and aren't known to be a real contact's.", "properties": {}}, "notes": ["every interface is clean and at 0 K; the search lets the outer 3 to 4 Å of each crystal mix, which for a reactive metal can take up most or all of the contact, as that may be only 11 Å thick", "the search is short and can miss the lowest arrangement, and the barriers have no image lowering or band bending", "the k-mesh is shifted to leave out the zone's centre, so states at a band's very edge aren't sampled; a negative barrier means that the Fermi level lies in the band, and its size is rough", "VASP supplied the band edges' small steps from the k-mesh to the true extrema, and the spin–orbit shift"], "caution": "Some of these results are doubtful; see the notes after them.", "electron_barrier_eV": 0.22, "hole_barrier_eV": 1.11, "hse06_band_gap_eV": 1.34, "interface_energy_J_per_m2": 0.35, "interface_energy_with_no_reservoir_J_per_m2": 0.73, "values_are": "means over the cells", "cells_without_a_result": 0, "barrier_standard_error_eV": 0.28, "barrier_standard_error_is": "from these cells' scatter", "chemical_potentials_against_the_elements_eV": {"In": -0.38, "P": -0.38, "Mg": -0.21, "Ag": -0.21}, "cells": [{"contact_face": "(100)", "contact_strains_percent": [-0.1, -0.1], "area_angstrom2": 87.1, "formula": "Ag32In40Mg42P45", "electron_barrier_eV": -0.14, "hole_barrier_eV": 1.48, "interface_energy_J_per_m2": 0.35, "k_mesh": [4, 4, 1], "largest_force_eV_per_angstrom": 0.038, "relaxation_settled": true, "thickest_mixed_layer_angstrom": 1.4, "contact_atoms": 74, "contact_atoms_over_3.6_angstrom_from_the_semiconductors": 54, "structure_from_the_learned_potential": {"lattice_angstrom": [[4.174, 8.349, 0.0], [-8.349, 4.174, 0.0], [-2.548, 0.255, 40.775]], "species": ["Ag", "Ag", "Ag", "Ag", "Ag", "Ag", "Ag", "Ag", "Mg", "Mg", "Mg", "Mg", "Mg", "Mg", "Mg", "Mg", "P", "P", "P", "P", "P", "Mg", "In", "In", "In", "In", "In", "P", "P", "P", "P", "P", "In", "In", "In", "In", "In", "P", "P", "P", "P", "P", "In", "In", "In", "In", "In", "P", "P", "P", "P", "P", "In", "In", "In", "In", "In", "P", "P", "P", "P", "P", "In", "In", "In", "In", "In", "P", "P", "P", "P", "P", "In", "In", "In", "In", "In", "P", "P", "P", "P", "P", "In", "In", "In", "In", "In", "P", "P", "P", "P", "P", "In", "In", "In", "In", "In", "Mg", "P", "P", "P", "P", "P", "Mg", "Mg", "Mg", "Mg", "Mg", "Mg", "Mg", "Mg", "Ag", "Ag", "Ag", "Ag", "Ag", "Ag", "Ag", "Ag", "Mg", "Mg", "Mg", "Mg", "Mg", "Mg", "Mg", "Mg", "Ag", "Ag", "Ag", "Ag", "Ag", "Ag", "Ag", "Ag", "Mg", "Mg", "Mg", "Mg", "Mg", "Mg", "Mg", "Mg", "Ag", "Ag", "Ag", "Ag", "Ag", "Ag", "Ag", "Ag", "Mg", "Mg", "Mg", "Mg", "Mg", "Mg", "Mg", "Mg"], "cartesian_positions_angstrom": [[0.08, 3.773, -15.548], [-5.23, 8.935, -15.543], [-1.082, 7.1, -15.48], [-7.039, 4.772, -15.45], [-4.038, 5.928, -15.422], [-2.932, 2.835, -15.403], [2.025, 8.026, -15.433], [-1.922, 10.042, -15.352], [-4.157, 11.18, -14.018], [1.192, 5.806, -13.991], [-0.917, 1.643, -13.944], [-6.323, 6.879, -13.725], [-1.803, 4.974, -13.649], [-4.942, 3.901, -13.603], [-3.358, 8.223, -13.562], [0.063, 8.662, -13.466], [-4.15, 6.143, -12.194], [-0.166, 6.426, -11.983], [-4.141, 2.224, -11.889], [0.096, 2.267, -11.732], [-4.167, 10.147, -11.737], [-4.155, 12.474, -10.798], [1.893, 6.099, -10.448], [-2.192, 6.273, -10.406], [-6.031, 6.316, -10.359], [-1.94, 10.282, -10.358], [-2.144, 2.27, -10.363], [2.13, 8.342, -9.015], [-6.29, 4.142, -8.939], [-6.256, 8.334, -8.828], [-2.076, 8.285, -8.836], [-2.121, 4.257, -8.831], [0.042, 8.319, -7.41], [-4.207, 4.18, -7.37], [-4.164, 8.373, -7.357], [-0.018, 0.004, -7.377], [-0.012, 4.166, -7.372], [-4.17, 2.066, -5.946], [-4.186, 6.266, -5.915], [-4.172, 10.454, -5.912], [-0.008, 2.08, -5.92], [0.017, 6.256, -5.921], [2.087, 6.262, -4.428], [-2.087, 2.087, -4.428], [-2.087, 6.262, -4.428], [-2.087, 10.436, -4.428], [-6.262, 6.262, -4.428], [2.087, 8.349, -2.952], [-2.087, 4.174, -2.952], [-2.087, 8.349, -2.952], [-6.262, 4.174, -2.952], [2.087, 4.174, -2.952], [-4.174, 8.349, -1.476], [0.0, 0.0, -1.476], [0.0, 4.174, -1.476], [0.0, 8.349, -1.476], [-4.174, 4.174, -1.476], [-4.174, 10.436, 0.0], [0.0, 2.087, 0.0], [0.0, 6.262, 0.0], [-4.174, 2.087, 0.0], [-4.174, 6.262, 0.0], [-2.087, 6.262, 1.476], [-2.087, 10.436, 1.476], [-6.262, 6.262, 1.476], [2.087, 6.262, 1.476], [-2.087, 2.087, 1.476], [-2.087, 8.349, 2.952], [-6.262, 4.174, 2.952], [2.087, 4.174, 2.952], [2.087, 8.349, 2.952], [-2.087, 4.174, 2.952], [0.0, 4.174, 4.428], [0.0, 8.349, 4.428], [-4.174, 4.174, 4.428], [-4.174, 8.349, 4.428], [0.0, 0.0, 4.428], [-0.02, 6.258, 5.946], [-4.154, 2.084, 5.913], [-4.177, 6.244, 5.92], [-4.167, 10.448, 5.916], [-0.006, 2.095, 5.92], [-6.271, 6.273, 7.37], [2.092, 6.294, 7.369], [-2.082, 2.105, 7.378], [-2.117, 6.218, 7.41], [-2.062, 10.425, 7.357], [-6.178, 8.381, 8.828], [-2.147, 8.337, 8.835], [-6.273, 4.168, 8.828], [2.061, 8.378, 8.942], [-2.095, 4.13, 9.016], [0.184, 4.233, 10.36], [-0.152, 8.207, 10.356], [-4.113, 12.295, 10.361], [-4.16, 8.452, 10.401], [-4.336, 4.369, 10.451], [-2.126, 2.066, 10.801], [-0.28, 10.431, 11.736], [0.196, 1.995, 11.732], [0.13, 6.232, 11.886], [-4.017, 6.43, 11.988], [-4.299, 10.407, 12.187], [-1.78, 6.189, 13.464], [-2.218, 9.619, 13.557], [1.809, 7.02, 13.601], [-5.496, 8.052, 13.647], [-7.735, 4.222, 13.727], [-0.459, 2.98, 13.947], [-4.643, 5.062, 13.988], [-3.432, 2.053, 14.021], [-0.404, 8.172, 15.341], [0.708, 5.013, 15.396], [-2.422, 4.229, 15.43], [-4.517, 10.283, 15.427], [-1.491, 0.744, 15.448], [-3.356, 7.356, 15.47], [-6.677, 6.168, 15.553], [-5.662, 3.128, 15.546], [-3.512, 1.982, 17.087], [1.668, 7.107, 17.076], [-7.736, 4.056, 17.127], [-2.399, 9.35, 17.115], [-1.36, 6.176, 17.11], [-0.447, 2.972, 17.107], [-5.561, 8.251, 17.079], [-4.496, 5.211, 17.126], [-2.456, 4.086, 18.713], [-1.478, 0.858, 18.722], [-6.646, 6.176, 18.714], [-5.562, 3.09, 18.72], [-0.364, 8.245, 18.768], [0.66, 5.055, 18.765], [-4.566, 10.316, 18.785], [-3.457, 7.286, 18.765], [-3.479, 1.979, 20.388], [1.68, 7.162, 20.408], [-7.664, 4.069, 20.37], [-2.424, 9.345, 20.397], [-1.429, 6.158, 20.399], [-0.409, 2.977, 20.383], [-5.614, 8.247, 20.389], [-4.513, 5.16, 20.369], [-2.475, 4.062, 22.049], [-1.376, 0.854, 22.05], [-6.619, 6.142, 21.984], [-5.526, 3.083, 22.005], [-0.386, 8.249, 22.062], [0.608, 5.08, 22.051], [-4.548, 10.344, 22.019], [-3.538, 7.277, 22.014], [-3.459, 1.919, 23.666], [1.703, 7.165, 23.693], [-7.591, 4.031, 23.702], [-2.456, 9.372, 23.666], [-1.492, 6.195, 23.65], [-0.37, 2.942, 23.647], [-5.638, 8.294, 23.666], [-4.537, 5.168, 23.693]]}, "structure_relaxed_in_r2scan": {"lattice_angstrom": [[4.174, 8.349, 0.0], [-8.349, 4.174, 0.0], [-2.535, 0.26, 40.76]], "species": ["Ag", "Ag", "Ag", "Ag", "Ag", "Ag", "Ag", "Ag", "Mg", "Mg", "Mg", "Mg", "Mg", "Mg", "Mg", "Mg", "P", "P", "P", "P", "P", "Mg", "In", "In", "In", "In", "In", "P", "P", "P", "P", "P", "In", "In", "In", "In", "In", "P", "P", "P", "P", "P", "In", "In", "In", "In", "In", "P", "P", "P", "P", "P", "In", "In", "In", "In", "In", "P", "P", "P", "P", "P", "In", "In", "In", "In", "In", "P", "P", "P", "P", "P", "In", "In", "In", "In", "In", "P", "P", "P", "P", "P", "In", "In", "In", "In", "In", "P", "P", "P", "P", "P", "In", "In", "In", "In", "In", "Mg", "P", "P", "P", "P", "P", "Mg", "Mg", "Mg", "Mg", "Mg", "Mg", "Mg", "Mg", "Ag", "Ag", "Ag", "Ag", "Ag", "Ag", "Ag", "Ag", "Mg", "Mg", "Mg", "Mg", "Mg", "Mg", "Mg", "Mg", "Ag", "Ag", "Ag", "Ag", "Ag", "Ag", "Ag", "Ag", "Mg", "Mg", "Mg", "Mg", "Mg", "Mg", "Mg", "Mg", "Ag", "Ag", "Ag", "Ag", "Ag", "Ag", "Ag", "Ag", "Mg", "Mg", "Mg", "Mg", "Mg", "Mg", "Mg", "Mg"], "cartesian_positions_angstrom": [[0.069, 3.791, -15.566], [-5.246, 8.907, -15.547], [-1.112, 7.115, -15.49], [-7.022, 4.757, -15.439], [-4.036, 5.929, -15.49], [-2.917, 2.87, -15.435], [2.041, 8.038, -15.426], [-1.936, 10.041, -15.344], [-4.168, 11.184, -13.998], [1.2, 5.822, -14.006], [-0.921, 1.648, -13.951], [-6.327, 6.883, -13.751], [-1.803, 4.993, -13.686], [-4.932, 3.925, -13.604], [-3.378, 8.237, -13.556], [0.08, 8.637, -13.448], [-4.156, 6.15, -12.185], [-0.14, 6.416, -11.971], [-4.163, 2.223, -11.893], [0.079, 2.25, -11.718], [-4.152, 10.15, -11.713], [-4.158, 12.469, -10.802], [1.905, 6.086, -10.445], [-2.186, 6.27, -10.434], [-6.042, 6.327, -10.373], [-1.943, 10.276, -10.347], [-2.15, 2.285, -10.374], [2.124, 8.348, -9.001], [-6.28, 4.152, -8.917], [-6.253, 8.324, -8.8], [-2.073, 8.271, -8.819], [-2.119, 4.269, -8.814], [0.048, 8.314, -7.417], [-4.204, 4.179, -7.367], [-4.156, 8.375, -7.358], [-0.018, 0.012, -7.39], [-0.016, 4.16, -7.376], [-4.172, 2.065, -5.924], [-4.185, 6.269, -5.894], [-4.172, 10.46, -5.896], [-0.009, 2.08, -5.898], [0.017, 6.255, -5.901], [2.087, 6.262, -4.428], [-2.087, 2.087, -4.428], [-2.087, 6.262, -4.428], [-2.087, 10.436, -4.428], [-6.262, 6.262, -4.428], [2.087, 8.349, -2.952], [-2.087, 4.174, -2.952], [-2.087, 8.349, -2.952], [-6.262, 4.174, -2.952], [2.087, 4.174, -2.952], [-4.174, 8.349, -1.476], [0.0, 0.0, -1.476], [0.0, 4.174, -1.476], [0.0, 8.349, -1.476], [-4.174, 4.174, -1.476], [-4.174, 10.436, 0.0], [0.0, 2.087, 0.0], [0.0, 6.262, 0.0], [-4.174, 2.087, 0.0], [-4.174, 6.262, 0.0], [-2.087, 6.262, 1.476], [-2.087, 10.436, 1.476], [-6.262, 6.262, 1.476], [2.087, 6.262, 1.476], [-2.087, 2.087, 1.476], [-2.087, 8.349, 2.952], [-6.262, 4.174, 2.952], [2.087, 4.174, 2.952], [2.087, 8.349, 2.952], [-2.087, 4.174, 2.952], [0.0, 4.174, 4.428], [0.0, 8.349, 4.428], [-4.174, 4.174, 4.428], [-4.174, 8.349, 4.428], [0.0, 0.0, 4.428], [-0.025, 6.259, 5.925], [-4.153, 2.084, 5.898], [-4.183, 6.245, 5.902], [-4.17, 10.447, 5.896], [-0.01, 2.097, 5.9], [-6.278, 6.281, 7.377], [2.088, 6.295, 7.37], [-2.08, 2.106, 7.395], [-2.125, 6.216, 7.421], [-2.064, 10.419, 7.362], [-6.173, 8.384, 8.817], [-2.172, 8.337, 8.825], [-6.289, 4.169, 8.8], [2.059, 8.368, 8.925], [-2.095, 4.14, 9.005], [0.191, 4.241, 10.376], [-0.168, 8.208, 10.355], [-4.11, 12.309, 10.373], [-4.175, 8.45, 10.439], [-4.355, 4.361, 10.449], [-2.146, 2.073, 10.811], [-0.293, 10.42, 11.718], [0.16, 2.01, 11.717], [0.123, 6.249, 11.896], [-4.033, 6.406, 11.976], [-4.294, 10.427, 12.177], [-1.815, 6.18, 13.448], [-2.216, 9.631, 13.562], [1.829, 7.003, 13.607], [-5.47, 8.05, 13.708], [-7.731, 4.217, 13.761], [-0.455, 2.982, 13.957], [-4.624, 5.057, 14.011], [-3.425, 2.057, 14.0], [-0.406, 8.18, 15.344], [0.751, 4.997, 15.432], [-2.403, 4.215, 15.425], [-4.52, 10.27, 15.493], [-1.515, 0.725, 15.443], [-3.329, 7.378, 15.492], [-6.667, 6.167, 15.569], [-5.693, 3.134, 15.552], [-3.511, 1.997, 17.089], [1.663, 7.114, 17.102], [-7.754, 4.064, 17.128], [-2.393, 9.362, 17.13], [-1.359, 6.158, 17.111], [-0.453, 2.964, 17.112], [-5.541, 8.232, 17.102], [-4.47, 5.217, 17.118], [-2.457, 4.082, 18.71], [-1.466, 0.868, 18.732], [-6.644, 6.162, 18.707], [-5.542, 3.118, 18.712], [-0.369, 8.251, 18.754], [0.657, 5.039, 18.753], [-4.566, 10.313, 18.793], [-3.452, 7.294, 18.772], [-3.481, 1.986, 20.382], [1.67, 7.154, 20.404], [-7.663, 4.065, 20.377], [-2.411, 9.367, 20.396], [-1.418, 6.155, 20.39], [-0.41, 2.976, 20.372], [-5.617, 8.242, 20.389], [-4.505, 5.174, 20.362], [-2.467, 4.065, 22.048], [-1.398, 0.848, 22.041], [-6.621, 6.142, 21.975], [-5.523, 3.104, 22.013], [-0.378, 8.252, 22.057], [0.614, 5.073, 22.053], [-4.546, 10.337, 22.029], [-3.511, 7.305, 22.002], [-3.448, 1.916, 23.653], [1.688, 7.169, 23.689], [-7.598, 4.028, 23.671], [-2.43, 9.377, 23.671], [-1.481, 6.223, 23.644], [-0.375, 2.936, 23.627], [-5.645, 8.297, 23.639], [-4.517, 5.196, 23.652]]}}, {"contact_face": "(100)", "contact_strains_percent": [-5.8, -5.8], "area_angstrom2": 87.1, "formula": "Ag36In40Mg46P45", "electron_barrier_eV": 0.04, "hole_barrier_eV": 1.3, "interface_energy_J_per_m2": 0.33, "rough_electron_barriers_at_the_semiconductors_upper_and_lower_faces_from_the_field_in_its_middle_eV": [0.19, -0.11], "k_mesh": [4, 4, 1], "largest_force_eV_per_angstrom": 0.045, "relaxation_settled": true, "thickest_mixed_layer_angstrom": 1.9, "contact_atoms": 82, "contact_atoms_over_3.6_angstrom_from_the_semiconductors": 58, "structure_from_the_learned_potential": {"lattice_angstrom": [[4.174, 8.349, 0.0], [-8.349, 4.174, 0.0], [-3.35, -1.637, 41.854]], "species": ["Ag", "Ag", "Ag", "Ag", "Ag", "Ag", "Ag", "Ag", "Ag", "Mg", "Mg", "Mg", "Mg", "Mg", "Mg", "Mg", "Mg", "Mg", "P", "P", "P", "P", "P", "In", "Mg", "In", "In", "In", "In", "P", "P", "P", "P", "P", "In", "In", "In", "In", "In", "P", "P", "P", "P", "P", "In", "In", "In", "In", "In", "P", "P", "P", "P", "P", "In", "In", "In", "In", "In", "P", "P", "P", "P", "P", "In", "In", "In", "In", "In", "P", "P", "P", "P", "P", "In", "In", "In", "In", "In", "P", "P", "P", "P", "P", "In", "In", "In", "In", "In", "P", "P", "P", "P", "P", "In", "In", "In", "In", "In", "P", "P", "P", "P", "P", "Mg", "Mg", "Mg", "Mg", "Mg", "Mg", "Mg", "Mg", "Mg", "Ag", "Ag", "Ag", "Ag", "Ag", "Ag", "Ag", "Ag", "Ag", "Mg", "Mg", "Mg", "Mg", "Mg", "Mg", "Mg", "Mg", "Mg", "Ag", "Ag", "Ag", "Ag", "Ag", "Ag", "Ag", "Ag", "Ag", "Mg", "Mg", "Mg", "Mg", "Mg", "Mg", "Mg", "Mg", "Mg", "Ag", "Ag", "Ag", "Ag", "Ag", "Ag", "Ag", "Ag", "Ag", "Mg", "Mg", "Mg", "Mg", "Mg", "Mg", "Mg", "Mg", "Mg"], "cartesian_positions_angstrom": [[-4.102, 12.182, -15.626], [-1.28, 10.859, -15.606], [0.047, 6.568, -15.56], [-4.171, 5.243, -15.531], [-5.601, 9.334, -15.54], [-6.799, 6.651, -15.513], [1.37, 9.294, -15.497], [-1.385, 3.911, -15.464], [-2.763, 7.964, -15.47], [-0.715, 1.662, -13.993], [-3.355, 10.192, -13.934], [-2.133, 5.945, -13.664], [-3.32, 3.087, -13.657], [-0.606, 8.607, -13.64], [2.195, 7.208, -13.634], [0.576, 4.461, -13.487], [-6.2, 4.704, -13.466], [-4.827, 7.597, -13.443], [-1.299, 10.753, -12.491], [0.688, 2.29, -12.055], [-0.091, 6.561, -12.054], [-4.816, 9.815, -11.937], [-4.014, 5.842, -11.792], [-1.784, 1.997, -11.0], [-4.177, 3.614, -10.64], [-2.768, 10.292, -10.431], [-1.984, 6.291, -10.266], [1.784, 6.258, -10.234], [-6.046, 6.33, -10.16], [-2.052, 4.056, -8.984], [2.138, 8.472, -9.039], [-6.24, 4.063, -8.93], [-2.11, 8.389, -8.859], [2.046, 4.206, -8.723], [0.07, 8.416, -7.469], [-4.117, 4.14, -7.362], [-4.16, 8.364, -7.318], [-0.04, -0.008, -7.429], [-0.07, 4.141, -7.315], [-4.162, 2.072, -5.909], [-4.174, 6.241, -5.923], [-4.17, 10.465, -5.909], [-0.005, 2.041, -5.909], [-0.007, 6.309, -5.964], [2.087, 6.262, -4.428], [-2.087, 2.087, -4.428], [-2.087, 6.262, -4.428], [-2.087, 10.436, -4.428], [-6.262, 6.262, -4.428], [2.087, 8.349, -2.952], [-2.087, 4.174, -2.952], [-2.087, 8.349, -2.952], [-6.262, 4.174, -2.952], [2.087, 4.174, -2.952], [-4.174, 8.349, -1.476], [0.0, 0.0, -1.476], [0.0, 4.174, -1.476], [0.0, 8.349, -1.476], [-4.174, 4.174, -1.476], [-4.174, 10.436, 0.0], [0.0, 2.087, 0.0], [0.0, 6.262, 0.0], [-4.174, 2.087, 0.0], [-4.174, 6.262, 0.0], [-2.087, 6.262, 1.476], [-2.087, 10.436, 1.476], [-6.262, 6.262, 1.476], [2.087, 6.262, 1.476], [-2.087, 2.087, 1.476], [-2.087, 8.349, 2.952], [-6.262, 4.174, 2.952], [2.087, 4.174, 2.952], [2.087, 8.349, 2.952], [-2.087, 4.174, 2.952], [0.0, 4.174, 4.428], [0.0, 8.349, 4.428], [-4.174, 4.174, 4.428], [-4.174, 8.349, 4.428], [0.0, 0.0, 4.428], [0.039, 6.265, 5.936], [-4.192, 2.087, 5.939], [-4.202, 6.26, 5.91], [-4.192, 10.439, 5.906], [0.022, 2.08, 5.87], [-6.297, 6.218, 7.392], [2.127, 6.309, 7.452], [-2.038, 2.07, 7.33], [-2.095, 6.286, 7.33], [-2.141, 10.449, 7.401], [-2.058, 4.175, 8.77], [-6.22, 8.307, 8.867], [-2.113, 8.339, 8.87], [-6.401, 4.157, 8.936], [2.197, 8.44, 8.93], [-4.19, 3.954, 10.165], [0.023, 4.521, 10.235], [0.014, 8.507, 10.261], [-4.158, 7.922, 10.351], [-0.022, 0.047, 10.757], [-3.741, 5.8, 11.798], [0.496, 6.594, 11.867], [-0.453, 10.458, 12.012], [-0.504, 3.231, 12.344], [-4.58, 9.259, 12.454], [-1.479, 5.616, 13.176], [2.758, 7.19, 13.264], [1.504, 4.362, 13.444], [-5.23, 4.398, 13.498], [-2.634, 2.694, 13.544], [-2.518, 9.989, 13.574], [0.255, 1.308, 13.64], [0.036, 8.399, 13.623], [-4.031, 7.185, 13.844], [2.238, 9.024, 15.339], [-0.536, 3.654, 15.349], [-3.266, 11.928, 15.413], [-1.867, 7.718, 15.459], [-3.236, 4.936, 15.462], [-4.804, 9.291, 15.446], [-6.131, 6.363, 15.454], [0.845, 6.348, 15.48], [-0.514, 10.56, 15.507], [-5.385, 4.294, 17.263], [-2.565, 2.854, 17.234], [0.14, 1.504, 17.229], [-2.633, 9.841, 17.23], [0.186, 8.45, 17.287], [2.959, 7.079, 17.302], [-4.018, 7.085, 17.209], [-1.21, 5.646, 17.298], [1.538, 4.267, 17.245], [-6.097, 6.377, 19.028], [-3.304, 4.965, 19.041], [-0.523, 3.572, 19.121], [-3.295, 11.933, 19.062], [-0.526, 10.546, 19.045], [2.264, 9.156, 19.075], [-4.71, 9.143, 19.086], [-1.934, 7.762, 19.016], [0.872, 6.342, 19.077], [-5.393, 4.283, 20.874], [-2.627, 2.885, 20.878], [0.187, 1.487, 20.888], [-2.602, 9.834, 20.865], [0.158, 8.443, 20.871], [2.952, 7.059, 20.879], [-3.999, 7.052, 20.864], [-1.224, 5.682, 20.882], [1.566, 4.274, 20.905], [-6.069, 6.372, 22.708], [-3.311, 4.975, 22.68], [-0.54, 3.582, 22.68], [-3.307, 11.911, 22.678], [-0.535, 10.53, 22.691], [2.246, 9.148, 22.668], [-4.682, 9.144, 22.677], [-1.925, 7.751, 22.711], [0.865, 6.371, 22.729], [-5.407, 4.278, 24.485], [-2.643, 2.863, 24.482], [0.188, 1.5, 24.444], [-2.581, 9.839, 24.51], [0.168, 8.482, 24.536], [2.96, 7.083, 24.474], [-4.018, 7.05, 24.524], [-1.22, 5.646, 24.492], [1.569, 4.257, 24.517]]}, "structure_relaxed_in_r2scan": {"lattice_angstrom": [[4.174, 8.349, 0.0], [-8.349, 4.174, 0.0], [-3.346, -1.626, 41.868]], "species": ["Ag", "Ag", "Ag", "Ag", "Ag", "Ag", "Ag", "Ag", "Ag", "Mg", "Mg", "Mg", "Mg", "Mg", "Mg", "Mg", "Mg", "Mg", "P", "P", "P", "P", "P", "In", "Mg", "In", "In", "In", "In", "P", "P", "P", "P", "P", "In", "In", "In", "In", "In", "P", "P", "P", "P", "P", "In", "In", "In", "In", "In", "P", "P", "P", "P", "P", "In", "In", "In", "In", "In", "P", "P", "P", "P", "P", "In", "In", "In", "In", "In", "P", "P", "P", "P", "P", "In", "In", "In", "In", "In", "P", "P", "P", "P", "P", "In", "In", "In", "In", "In", "P", "P", "P", "P", "P", "In", "In", "In", "In", "In", "P", "P", "P", "P", "P", "Mg", "Mg", "Mg", "Mg", "Mg", "Mg", "Mg", "Mg", "Mg", "Ag", "Ag", "Ag", "Ag", "Ag", "Ag", "Ag", "Ag", "Ag", "Mg", "Mg", "Mg", "Mg", "Mg", "Mg", "Mg", "Mg", "Mg", "Ag", "Ag", "Ag", "Ag", "Ag", "Ag", "Ag", "Ag", "Ag", "Mg", "Mg", "Mg", "Mg", "Mg", "Mg", "Mg", "Mg", "Mg", "Ag", "Ag", "Ag", "Ag", "Ag", "Ag", "Ag", "Ag", "Ag", "Mg", "Mg", "Mg", "Mg", "Mg", "Mg", "Mg", "Mg", "Mg"], "cartesian_positions_angstrom": [[-4.085, 12.175, -15.665], [-1.271, 10.874, -15.664], [0.044, 6.561, -15.614], [-4.183, 5.223, -15.558], [-5.645, 9.315, -15.544], [-6.776, 6.64, -15.542], [1.345, 9.238, -15.491], [-1.391, 3.943, -15.455], [-2.75, 7.929, -15.459], [-0.711, 1.655, -14.031], [-3.354, 10.188, -13.962], [-2.157, 5.93, -13.621], [-3.296, 3.037, -13.648], [-0.629, 8.584, -13.602], [2.176, 7.199, -13.638], [0.559, 4.433, -13.427], [-6.212, 4.722, -13.443], [-4.792, 7.625, -13.427], [-1.315, 10.773, -12.545], [0.613, 2.254, -12.016], [-0.107, 6.55, -12.031], [-4.795, 9.826, -11.95], [-4.048, 5.864, -11.756], [-1.81, 2.016, -10.967], [-4.181, 3.612, -10.676], [-2.762, 10.313, -10.448], [-2.001, 6.3, -10.257], [1.794, 6.26, -10.258], [-6.071, 6.332, -10.161], [-2.047, 4.076, -8.951], [2.141, 8.473, -9.032], [-6.222, 4.076, -8.909], [-2.095, 8.41, -8.85], [2.046, 4.218, -8.725], [0.082, 8.415, -7.47], [-4.108, 4.155, -7.365], [-4.156, 8.37, -7.333], [-0.034, -0.013, -7.438], [-0.067, 4.147, -7.312], [-4.163, 2.08, -5.899], [-4.177, 6.254, -5.911], [-4.168, 10.465, -5.897], [-0.005, 2.042, -5.898], [-0.001, 6.312, -5.94], [2.087, 6.262, -4.428], [-2.087, 2.087, -4.428], [-2.087, 6.262, -4.428], [-2.087, 10.436, -4.428], [-6.262, 6.262, -4.428], [2.087, 8.349, -2.952], [-2.087, 4.174, -2.952], [-2.087, 8.349, -2.952], [-6.262, 4.174, -2.952], [2.087, 4.174, -2.952], [-4.174, 8.349, -1.476], [0.0, 0.0, -1.476], [0.0, 4.174, -1.476], [0.0, 8.349, -1.476], [-4.174, 4.174, -1.476], [-4.174, 10.436, 0.0], [0.0, 2.087, 0.0], [0.0, 6.262, 0.0], [-4.174, 2.087, 0.0], [-4.174, 6.262, 0.0], [-2.087, 6.262, 1.476], [-2.087, 10.436, 1.476], [-6.262, 6.262, 1.476], [2.087, 6.262, 1.476], [-2.087, 2.087, 1.476], [-2.087, 8.349, 2.952], [-6.262, 4.174, 2.952], [2.087, 4.174, 2.952], [2.087, 8.349, 2.952], [-2.087, 4.174, 2.952], [0.0, 4.174, 4.428], [0.0, 8.349, 4.428], [-4.174, 4.174, 4.428], [-4.174, 8.349, 4.428], [0.0, 0.0, 4.428], [0.03, 6.265, 5.925], [-4.196, 2.09, 5.925], [-4.206, 6.264, 5.899], [-4.195, 10.441, 5.898], [0.025, 2.082, 5.863], [-6.29, 6.221, 7.396], [2.117, 6.317, 7.45], [-2.042, 2.067, 7.324], [-2.104, 6.286, 7.335], [-2.139, 10.459, 7.401], [-2.07, 4.169, 8.76], [-6.227, 8.32, 8.852], [-2.127, 8.349, 8.854], [-6.387, 4.166, 8.932], [2.182, 8.439, 8.92], [-4.181, 3.963, 10.192], [0.01, 4.496, 10.227], [-0.003, 8.504, 10.26], [-4.171, 7.961, 10.365], [-0.013, 0.069, 10.737], [-3.746, 5.845, 11.773], [0.467, 6.562, 11.829], [-0.449, 10.449, 12.005], [-0.507, 3.226, 12.345], [-4.585, 9.262, 12.495], [-1.518, 5.597, 13.114], [2.727, 7.228, 13.13], [1.497, 4.349, 13.425], [-5.214, 4.402, 13.485], [-2.616, 2.627, 13.541], [-2.505, 10.001, 13.563], [0.253, 1.279, 13.62], [0.028, 8.371, 13.6], [-4.027, 7.188, 13.865], [2.248, 8.954, 15.313], [-0.52, 3.664, 15.395], [-3.252, 11.918, 15.431], [-1.842, 7.695, 15.445], [-3.217, 4.911, 15.455], [-4.836, 9.328, 15.475], [-6.145, 6.357, 15.45], [0.846, 6.334, 15.514], [-0.528, 10.563, 15.55], [-5.383, 4.298, 17.258], [-2.567, 2.83, 17.217], [0.137, 1.48, 17.22], [-2.631, 9.833, 17.225], [0.195, 8.443, 17.285], [2.954, 7.089, 17.334], [-4.018, 7.072, 17.191], [-1.218, 5.651, 17.307], [1.542, 4.257, 17.256], [-6.099, 6.37, 19.019], [-3.307, 4.949, 19.028], [-0.523, 3.567, 19.104], [-3.284, 11.929, 19.064], [-0.525, 10.546, 19.037], [2.262, 9.166, 19.074], [-4.71, 9.13, 19.076], [-1.935, 7.764, 19.002], [0.865, 6.33, 19.086], [-5.388, 4.281, 20.874], [-2.631, 2.887, 20.882], [0.186, 1.488, 20.891], [-2.599, 9.831, 20.86], [0.156, 8.437, 20.87], [2.945, 7.058, 20.866], [-3.997, 7.042, 20.852], [-1.228, 5.678, 20.883], [1.561, 4.272, 20.917], [-6.057, 6.371, 22.711], [-3.309, 4.979, 22.683], [-0.551, 3.584, 22.699], [-3.312, 11.899, 22.672], [-0.535, 10.522, 22.69], [2.247, 9.145, 22.677], [-4.669, 9.147, 22.678], [-1.934, 7.746, 22.73], [0.864, 6.369, 22.739], [-5.414, 4.276, 24.473], [-2.655, 2.858, 24.483], [0.203, 1.511, 24.447], [-2.56, 9.841, 24.519], [0.153, 8.485, 24.553], [2.963, 7.087, 24.457], [-4.025, 7.047, 24.533], [-1.215, 5.648, 24.497], [1.564, 4.244, 24.527]]}}, {"contact_face": "(110)", "contact_strains_percent": [-0.1, -5.8], "area_angstrom2": 87.1, "formula": "Ag25In40Mg34P46", "electron_barrier_eV": 0.78, "hole_barrier_eV": 0.56, "interface_energy_J_per_m2": 0.38, "rough_electron_barriers_at_the_semiconductors_upper_and_lower_faces_from_the_field_in_its_middle_eV": [0.89, 0.67], "k_mesh": [4, 4, 1], "largest_force_eV_per_angstrom": 0.036, "relaxation_settled": true, "thickest_mixed_layer_angstrom": 2.0, "contact_atoms": 59, "contact_atoms_over_3.6_angstrom_from_the_semiconductors": 42, "structure_from_the_learned_potential": {"lattice_angstrom": [[4.174, 8.349, 0.0], [-8.349, 4.174, 0.0], [0.524, -2.649, 38.702]], "species": ["Ag", "Mg", "Mg", "Ag", "Ag", "Mg", "Mg", "Ag", "Ag", "Mg", "Ag", "P", "Mg", "Mg", "Mg", "Mg", "Mg", "Mg", "P", "P", "P", "P", "P", "In", "In", "In", "In", "In", "P", "P", "P", "P", "P", "In", "In", "In", "In", "In", "P", "P", "P", "P", "P", "In", "In", "In", "In", "In", "P", "P", "P", "P", "P", "In", "In", "In", "In", "In", "P", "P", "P", "P", "P", "In", "In", "In", "In", "In", "P", "P", "P", "P", "P", "In", "In", "In", "In", "In", "P", "P", "P", "P", "P", "In", "In", "In", "In", "In", "P", "P", "P", "P", "P", "In", "In", "In", "In", "In", "P", "P", "P", "P", "P", "Mg", "Mg", "Mg", "Mg", "Mg", "Ag", "Ag", "Ag", "Ag", "Mg", "Mg", "Ag", "Ag", "Mg", "Mg", "Mg", "Mg", "Ag", "Mg", "Ag", "Mg", "Ag", "Mg", "Ag", "Mg", "Ag", "Mg", "Ag", "Mg", "Ag", "Mg", "Ag", "Mg", "Ag", "Mg", "Ag", "Mg", "Ag", "Mg", "Ag", "Mg", "Ag"], "cartesian_positions_angstrom": [[-0.174, 8.223, -16.004], [-4.725, 2.586, -15.752], [-7.74, 3.843, -15.768], [0.518, 2.747, -15.737], [-5.182, 5.205, -15.716], [-1.911, 1.408, -15.84], [0.7, 5.568, -15.658], [-2.822, 9.426, -15.834], [-5.289, 8.076, -15.77], [-2.662, 6.749, -15.538], [-2.144, 4.112, -15.58], [2.18, 7.524, -14.763], [-6.318, 6.334, -13.489], [-3.878, 4.278, -13.285], [-0.561, 4.046, -13.238], [0.107, 8.298, -13.235], [-4.036, 8.61, -13.302], [3.538, 8.285, -12.762], [-4.112, 2.128, -11.966], [-0.079, 6.17, -11.942], [-4.222, 6.391, -11.932], [0.058, 2.103, -11.785], [-4.137, 10.416, -11.682], [-1.981, 10.452, -10.372], [-2.079, 6.293, -10.38], [2.001, 6.171, -10.387], [-2.16, 2.104, -10.318], [-6.2, 6.264, -10.234], [2.069, 8.313, -8.91], [-2.11, 4.202, -8.87], [-2.066, 8.358, -8.876], [-6.223, 4.15, -8.834], [2.069, 4.178, -8.804], [0.008, 8.337, -7.391], [-4.164, 4.179, -7.345], [-4.151, 8.372, -7.387], [-0.016, -0.012, -7.42], [-0.032, 4.167, -7.365], [-4.171, 2.072, -5.9], [-4.168, 6.281, -5.9], [-4.172, 10.448, -5.904], [-0.008, 2.064, -5.911], [0.0, 6.259, -5.899], [2.087, 6.262, -4.428], [-2.087, 2.087, -4.428], [-2.087, 6.262, -4.428], [-2.087, 10.436, -4.428], [-6.262, 6.262, -4.428], [2.087, 8.349, -2.952], [-2.087, 4.174, -2.952], [-2.087, 8.349, -2.952], [-6.262, 4.174, -2.952], [2.087, 4.174, -2.952], [-4.174, 8.349, -1.476], [0.0, 0.0, -1.476], [0.0, 4.174, -1.476], [0.0, 8.349, -1.476], [-4.174, 4.174, -1.476], [-4.174, 10.436, 0.0], [0.0, 2.087, 0.0], [0.0, 6.262, 0.0], [-4.174, 2.087, 0.0], [-4.174, 6.262, 0.0], [-2.087, 6.262, 1.476], [-2.087, 10.436, 1.476], [-6.262, 6.262, 1.476], [2.087, 6.262, 1.476], [-2.087, 2.087, 1.476], [-2.087, 8.349, 2.952], [-6.262, 4.174, 2.952], [2.087, 4.174, 2.952], [2.087, 8.349, 2.952], [-2.087, 4.174, 2.952], [0.0, 4.174, 4.428], [0.0, 8.349, 4.428], [-4.174, 4.174, 4.428], [-4.174, 8.349, 4.428], [0.0, 0.0, 4.428], [-0.007, 6.26, 5.9], [-4.168, 2.089, 5.902], [-4.164, 6.26, 5.9], [-4.174, 10.435, 5.898], [-0.007, 2.088, 5.9], [-6.262, 6.263, 7.367], [2.083, 6.279, 7.376], [-2.088, 2.105, 7.396], [-2.086, 6.251, 7.397], [-2.086, 10.424, 7.378], [2.083, 4.18, 8.829], [-6.264, 4.173, 8.833], [2.095, 8.361, 8.853], [-2.089, 8.341, 8.857], [-2.086, 4.177, 8.906], [0.007, 8.355, 10.33], [-4.193, 8.346, 10.322], [-8.336, 4.191, 10.335], [0.041, 4.15, 10.362], [-4.217, 4.192, 10.356], [-4.165, 10.438, 11.768], [-4.248, 6.284, 11.839], [0.02, 2.072, 11.862], [0.08, 6.274, 11.882], [-0.064, 10.429, 11.89], [-2.126, 6.058, 13.032], [-2.075, 2.407, 13.106], [2.233, 6.528, 13.223], [-2.214, 10.181, 13.228], [-6.283, 6.258, 13.266], [0.033, 8.359, 13.644], [-3.351, 4.775, 15.446], [-0.803, 3.416, 15.604], [-4.173, 10.37, 15.549], [-0.334, 0.658, 15.618], [-3.877, 7.527, 15.585], [1.549, 7.511, 15.8], [-1.593, 9.036, 15.768], [1.731, 4.719, 15.77], [-3.24, 1.909, 15.847], [-5.891, 3.484, 15.87], [-0.974, 6.308, 15.771], [-6.292, 6.19, 15.967], [-0.033, 8.28, 18.146], [-1.767, 1.261, 18.14], [-2.073, 4.09, 18.136], [0.356, 5.521, 18.045], [-2.809, 9.695, 18.126], [-4.514, 2.69, 18.248], [-4.804, 5.446, 18.163], [-2.463, 6.924, 18.096], [2.82, 6.861, 18.115], [-7.305, 4.18, 18.203], [0.607, 2.75, 18.233], [-5.213, 8.191, 18.15], [-1.043, 6.193, 20.404], [1.38, 7.585, 20.516], [-3.099, 2.013, 20.63], [-0.632, 3.434, 20.856], [-3.864, 7.546, 20.631], [-1.458, 8.985, 20.607], [-5.909, 3.437, 20.605], [-3.433, 4.769, 20.517], [1.788, 4.819, 20.444], [-4.141, 10.418, 20.43], [-0.369, 0.668, 20.573], [-6.264, 6.185, 20.52]]}, "structure_relaxed_in_r2scan": {"lattice_angstrom": [[4.174, 8.349, 0.0], [-8.349, 4.174, 0.0], [0.486, -2.684, 38.68]], "species": ["Ag", "Mg", "Mg", "Ag", "Ag", "Mg", "Mg", "Ag", "Ag", "Mg", "Ag", "P", "Mg", "Mg", "Mg", "Mg", "Mg", "Mg", "P", "P", "P", "P", "P", "In", "In", "In", "In", "In", "P", "P", "P", "P", "P", "In", "In", "In", "In", "In", "P", "P", "P", "P", "P", "In", "In", "In", "In", "In", "P", "P", "P", "P", "P", "In", "In", "In", "In", "In", "P", "P", "P", "P", "P", "In", "In", "In", "In", "In", "P", "P", "P", "P", "P", "In", "In", "In", "In", "In", "P", "P", "P", "P", "P", "In", "In", "In", "In", "In", "P", "P", "P", "P", "P", "In", "In", "In", "In", "In", "P", "P", "P", "P", "P", "Mg", "Mg", "Mg", "Mg", "Mg", "Ag", "Ag", "Ag", "Ag", "Mg", "Mg", "Ag", "Ag", "Mg", "Mg", "Mg", "Mg", "Ag", "Mg", "Ag", "Mg", "Ag", "Mg", "Ag", "Mg", "Ag", "Mg", "Ag", "Mg", "Ag", "Mg", "Ag", "Mg", "Ag", "Mg", "Ag", "Mg", "Ag", "Mg", "Ag", "Mg", "Ag"], "cartesian_positions_angstrom": [[-0.176, 8.235, -15.989], [-4.722, 2.584, -15.689], [-7.762, 3.83, -15.762], [0.543, 2.749, -15.76], [-5.182, 5.22, -15.728], [-1.89, 1.42, -15.837], [0.672, 5.58, -15.642], [-2.823, 9.436, -15.85], [-5.279, 8.087, -15.776], [-2.62, 6.765, -15.557], [-2.12, 4.12, -15.581], [2.174, 7.528, -14.777], [-6.337, 6.304, -13.467], [-3.853, 4.278, -13.238], [-0.561, 4.069, -13.211], [0.115, 8.296, -13.215], [-4.011, 8.591, -13.296], [3.526, 8.283, -12.759], [-4.133, 2.126, -11.975], [-0.07, 6.176, -11.933], [-4.249, 6.396, -11.936], [0.052, 2.101, -11.8], [-4.146, 10.408, -11.697], [-1.997, 10.457, -10.377], [-2.077, 6.295, -10.378], [2.009, 6.165, -10.386], [-2.171, 2.104, -10.325], [-6.22, 6.267, -10.222], [2.07, 8.313, -8.918], [-2.114, 4.203, -8.878], [-2.07, 8.364, -8.882], [-6.229, 4.151, -8.837], [2.069, 4.18, -8.798], [0.009, 8.337, -7.396], [-4.165, 4.178, -7.347], [-4.149, 8.369, -7.385], [-0.018, -0.011, -7.419], [-0.036, 4.167, -7.364], [-4.172, 2.073, -5.906], [-4.169, 6.279, -5.904], [-4.174, 10.448, -5.908], [-0.009, 2.067, -5.916], [-0.001, 6.262, -5.905], [2.087, 6.262, -4.428], [-2.087, 2.087, -4.428], [-2.087, 6.262, -4.428], [-2.087, 10.436, -4.428], [-6.262, 6.262, -4.428], [2.087, 8.349, -2.952], [-2.087, 4.174, -2.952], [-2.087, 8.349, -2.952], [-6.262, 4.174, -2.952], [2.087, 4.174, -2.952], [-4.174, 8.349, -1.476], [0.0, 0.0, -1.476], [0.0, 4.174, -1.476], [0.0, 8.349, -1.476], [-4.174, 4.174, -1.476], [-4.174, 10.436, 0.0], [0.0, 2.087, 0.0], [0.0, 6.262, 0.0], [-4.174, 2.087, 0.0], [-4.174, 6.262, 0.0], [-2.087, 6.262, 1.476], [-2.087, 10.436, 1.476], [-6.262, 6.262, 1.476], [2.087, 6.262, 1.476], [-2.087, 2.087, 1.476], [-2.087, 8.349, 2.952], [-6.262, 4.174, 2.952], [2.087, 4.174, 2.952], [2.087, 8.349, 2.952], [-2.087, 4.174, 2.952], [0.0, 4.174, 4.428], [0.0, 8.349, 4.428], [-4.174, 4.174, 4.428], [-4.174, 8.349, 4.428], [0.0, 0.0, 4.428], [-0.009, 6.261, 5.904], [-4.17, 2.091, 5.908], [-4.168, 6.262, 5.904], [-4.175, 10.437, 5.901], [-0.007, 2.09, 5.905], [-6.262, 6.266, 7.371], [2.083, 6.278, 7.374], [-2.088, 2.111, 7.399], [-2.088, 6.251, 7.398], [-2.089, 10.43, 7.379], [2.082, 4.186, 8.837], [-6.267, 4.176, 8.842], [2.098, 8.363, 8.852], [-2.097, 8.345, 8.857], [-2.091, 4.184, 8.917], [0.005, 8.366, 10.31], [-4.194, 8.353, 10.329], [-8.34, 4.198, 10.34], [0.04, 4.158, 10.367], [-4.222, 4.198, 10.366], [-4.16, 10.446, 11.772], [-4.257, 6.29, 11.845], [0.014, 2.086, 11.859], [0.06, 6.301, 11.892], [-0.052, 10.422, 11.896], [-2.143, 6.07, 13.023], [-2.066, 2.368, 13.114], [2.226, 6.487, 13.196], [-2.201, 10.181, 13.202], [-6.295, 6.255, 13.244], [0.037, 8.367, 13.647], [-3.31, 4.77, 15.557], [-0.807, 3.423, 15.661], [-4.178, 10.364, 15.603], [-0.326, 0.669, 15.651], [-3.877, 7.514, 15.567], [1.57, 7.498, 15.775], [-1.589, 9.044, 15.77], [1.746, 4.705, 15.789], [-3.238, 1.895, 15.858], [-5.877, 3.492, 15.896], [-0.942, 6.318, 15.735], [-6.286, 6.177, 15.957], [-0.029, 8.272, 18.129], [-1.745, 1.272, 18.153], [-2.067, 4.085, 18.185], [0.343, 5.514, 18.001], [-2.808, 9.699, 18.123], [-4.502, 2.682, 18.24], [-4.809, 5.443, 18.141], [-2.461, 6.911, 18.051], [2.797, 6.854, 18.124], [-7.338, 4.179, 18.216], [0.626, 2.758, 18.206], [-5.18, 8.197, 18.118], [-1.05, 6.169, 20.363], [1.329, 7.59, 20.547], [-3.108, 2.011, 20.627], [-0.639, 3.418, 20.838], [-3.86, 7.532, 20.581], [-1.453, 8.967, 20.641], [-5.908, 3.424, 20.57], [-3.442, 4.761, 20.525], [1.778, 4.825, 20.427], [-4.142, 10.426, 20.436], [-0.405, 0.661, 20.566], [-6.288, 6.176, 20.505]]}}], "notes_on_the_results": {"notes": ["in cells 1, 2 and 3 the two interfaces together are rich in the semiconductor's anions, as the search could choose among a face's endings and add atoms; a real contact with fewer to draw on could have another barrier", "at electron barriers under 0.09 eV the Fermi level is inside r²SCAN's own conduction band, whose electrons may hold the barrier up", "in 2 of its 3 cells the two crystals have mixed, so the interface isn't abrupt: the barrier there is that of the mixed layer found, and not of the contact's own crystal and face, and the interface energy includes the heat of that reaction, as far as this thin cell and short search let it go", "the search could add or remove atoms at the chemical potentials given, as if from a reservoir, and the interface energy includes what that gained; had the two crystals been their only source, with pure elements left over, the same cells would give 0.73 J/m², or less if those elements reacted in turn"]}, "run_times": ["structure search with the learned potential PET-MAD, 3 runs (145 to 167 atoms): 536 to 789 s each on 16 vCPUs (AMD EPYC).", "r²SCAN relaxation in our DFT code, 3 runs (145 to 167 atoms): 191 to 304 s each on 16 vCPUs (AMD EPYC, Intel Xeon).", "r²SCAN single point in our DFT code (159 atoms): 1,156 s on 16 vCPUs (AMD EPYC).", "r²SCAN single point in our DFT code (167 atoms): 206 s on 60 vCPUs (Intel Xeon).", "r²SCAN single point in our DFT code (145 atoms): 300 s on 16 vCPUs (AMD EPYC)."]}